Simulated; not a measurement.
{"formula": "Ba2Mg2Ag", "space_group": "C2/c", "property": "electric field gradients and quadrupole couplings", "method": {"name": "r²SCAN", "program": "dft", "known_error": "In our tests on 74 crystals, none a known magnet or with a U, 83 quadrupole couplings lay typically 10% from the measured ones, but small ones can be far off, and in four salts with nearly degenerate d orbitals Fe's Mössbauer splittings were mostly 1.6 to 3 times too large."}, "notes": ["The gradients are for atoms at rest. Vzz is the tensor's principal value of largest size. A coupling is the size of eQVzz/h, for the isotope's tabulated quadrupole moment Q (Stone, IAEA, INDC(NDS)-0833, 2021).", "The gradients are those of the magnetic state, whose order, uneven filling of the orbitals or slight distortion can give a site a gradient or an asymmetry that the structure's symmetry forbids. Where it makes a site's atoms differ, the largest is given. An NQR line leaves out the hyperfine field of that order, which would split it."], "caution": "Some of these results are doubtful; see the notes after them.", "values": {"sites": {"Ba": {"Vzz_1e21_V_per_m2": -4.35, "asymmetry": 0.67, "isotope": "137Ba", "quadrupole_coupling_size_MHz": 24.8, "highest_NQR_line_MHz": 13.3}, "Mg": {"Vzz_1e21_V_per_m2": 0.57, "asymmetry": 0.57, "Vzz_axis": "at 89° to its shortest bond (to Ag)", "isotope": "25Mg", "quadrupole_coupling_size_MHz": 2.75, "highest_NQR_line_MHz": 0.782}, "Ag": {"Vzz_1e21_V_per_m2": -3.2, "asymmetry": 0.1}}}, "structure": {"cell": {"a": 12.447, "b": 7.495, "c": 8.038, "beta": 109.32}, "sites": [["Ba", "8f", 0.1647, 0.0814, 0.1395], ["Mg", "8f", 0.0848, 0.3856, 0.4555], ["Ag", "4e", 0, 0.693, 0.25]], "relaxed_in": "r²SCAN", "starting_structure": "a calculated one from the Alexandria database"}, "ground_state": {"method": "r²SCAN", "program": "dft", "energy_above_hull_meV_per_atom": 63, "magnetic_order": "ferromagnetic", "kind_of_order_is_decided_in_this_method": false}, "notes_on_the_results": {"notes": ["At Ba and Ag, a coarser mesh of k-points may change the gradient by up to a quarter, or by 0.04 × 10²¹ V/m² where it is small.", "The remaining notes are on the crystal's structure and ground state.", "The magnetic order is undecided, since a rougher run with opposed spins, which are slight within the atomic spheres, ended near or below parallel spins and wasn't followed up. DFT often gives a metal weak moments that the real one lacks, so this one's may not be real."]}, "run_times": {"this_property": ["r²SCAN single point with electric field gradients, 2 runs (10 atoms, spin-polarised): 2.1 min (540 k-points) and 3.6 min (1,152 k-points) on 16 vCPUs (AMD EPYC)."]}}